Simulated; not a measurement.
{"formula": "Sn", "space_group": "Fd-3m", "property": "the optical frequencies, with the atoms that move in each", "method": {"name": "lattice dynamics at Γ, starting from the crystal as relaxed in MS2", "program": "VASP 6.6.1", "run_in": "MS2", "as_run": ["VASP calculated the vibrations at Γ from displacements in MS2, for the relaxed crystal."], "in_general": "The harmonic frequencies at the zone centre of the primitive cell are calculated in the ground state's own method and magnetic order, for a metal or an insulator. They leave out the longitudinal shift, anharmonicity and the rest of the zone, so they can't show that a crystal is stable. Against 15 or more crystals' measurements, r²SCAN's and HSE06's highest frequency was typically 2 or 3% off, more if soft. Our DFT code gives the force constants, or VASP the forces on displaced atoms, from which our own scripts take them. The scripts impose the crystal's symmetry and the acoustic sum rule, and find the modes."}, "notes": ["VASP calculated the vibrations at Γ from displacements in MS2, for the relaxed crystal."], "values": {"lowest_optical_vibration_at_Γ_in_cm⁻¹": 176, "highest_vibration_at_Γ_without_the_longitudinal_shift_in_cm⁻¹": 176}, "structure": {"origin_choice": 2, "cell": {"a": 6.642}, "sites": [["Sn", "8a", 0.125, 0.125, 0.125]], "relaxed_in": "MS2", "starting_structure": "a measured one from the Crystallography Open Database"}, "notes_on_the_results": {"notes": ["Optical vibrations at Γ in cm⁻¹: 176 (×3).", "The root mean square of all the frequencies at Γ, with the three acoustic ones as zero, is 124 cm⁻¹."]}, "run_times": {"this_calculation": ["VASP, MS2 forces in one displaced cell for Γ phonons (2 atoms, 14×14×14 k-mesh): 3.0 min on 16 vCPUs (AMD EPYC)."]}}